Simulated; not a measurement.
{"formula": "SrLaTe2", "space_group": "P-3m1", "property": "Bader charges", "method": {"name": "r²SCAN+rVV10, with Bader's analysis of the density", "program": "our DFT code", "known_error": "In our tests on over 100 crystals, our DFT code's and VASP's mean charges of an element differed by 0.01 e in the median, and by about 0.3 e at most, in perchlorates, where our DFT code's match a calculation with all the electrons."}, "notes": ["Sites are numbered by element in the order of the structure's list, and are given only where an element's atoms differ by 0.05 e or more.", "A Bader charge is not an oxidation state: in a salt it's usually smaller, and in an alloy it also counts how the atoms share the space.", "Our own script averages the atoms' charges, and gives any maximum of the density on a bond between two like atoms of a non-metal or metalloid to those atoms.", "Electrons between the atoms, as in an electride, count as an atom's unless the density has a maximum there.", "The values leave out spin–orbit coupling."], "values": {"mean_charges_e": {"Sr": 1.46, "La": 1.51, "Te": -1.49}, "charges_of_unlike_sites_e": {"La1": 1.47, "La2": 1.53, "Te1": -1.46, "Te2": -1.52, "Te3": -1.49}, "mean_basin_volumes_Å3": {"Sr": 20.4, "La": 25.1, "Te": 47.7}}, "structure": {"cell": {"a": 4.633, "c": 22.724}, "sites": [["Sr", "1a", 0, 0, 0], ["Sr", "2d", "1/3", "2/3", 0.1709], ["La", "1b", 0, 0, 0.5], ["La", "2d", "1/3", "2/3", 0.6586], ["Te", "2c", 0, 0, 0.2568], ["Te", "2d", "1/3", "2/3", 0.4197], ["Te", "2d", "1/3", "2/3", 0.9142]], "relaxed_in": "r²SCAN+rVV10", "starting_structure": "a calculated one from the Alexandria database"}, "ground_state": {"method": "r²SCAN+rVV10", "program": "our DFT code", "energy_above_hull_meV_per_atom": 12, "magnetic_order": "none"}, "run_times": {"this_property": ["Our DFT code, r²SCAN+rVV10 single point with Bader charges (12 atoms, 324 k-points): 19 s on 16 vCPUs (AMD EPYC)."]}}